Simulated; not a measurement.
{"formula": "LiPd2Tl", "space_group": "I4/mmm", "property": "Seebeck coefficient against doping and temperature", "of": {"carriers": "electrons"}, "method": {"name": "Boltzmann equation at a constant relaxation time, on HSE06's bands with spin–orbit coupling, as our own script fitted them to its levels and r²SCAN's", "program": "The DFT code and BoltzTraP2 26.3.1", "known_error": "In our tests on five undoped semimetals at 300 K, it had the wrong sign in two, and missed the measured coefficients by 8 to 79 μV/K, while it gave another, Fe₂VAl, a false gap of about 1 eV. In later tests with the DFT code on ScAs and WSi₂, whose bands overlap by over 1 eV, it had the right signs, and missed their small coefficients by up to 7 μV/K. Our only test on a doped crystal whose bands overlap by over 0.1 eV in r²SCAN was Cu₃SbSe₄, which is really a semiconductor, and there it missed measured coefficients by up to 370 μV/K."}, "notes": ["Each mass is that of one parabolic band with as many electrons and the same conductivity or Seebeck coefficient. Those are of the electrons alone, and count the undoped crystal's own among them. The Seebeck mass is null where no such band was found.", "The values without an axis are for grains of all orientations side by side.", "While one sign of carrier conducts, the coefficient depends on how the relaxation time changes with energy, and not on its length. The second set of values has scattering in proportion to the density of states, which in doped crystals missed measurements by more, nearly always falling short, and sometimes had the wrong sign. Among undoped semimetals it had the measured sign in CoSi, NbP, NbAs, TaAs and ScAs, but on r²SCAN's bands not in Fe₂VAl.", "Doping only moves the Fermi level in the static crystal's bands, which is crude at 10²¹ per cm³. Phonon drag and polarons are left out, and whether the crystal can be so doped or so heated isn't calculated."], "caution": "Some of these results are doubtful; see the notes after them.", "structure": {"cell": {"a": 4.153, "c": 7.486}, "sites": [["Li", "2a", 0, 0, 0], ["Pd", "4d", 0, 0.5, 0.25], ["Tl", "2b", 0, 0, 0.5]], "relaxed_in": "r²SCAN", "starting_structure": "a calculated one from the Materials Project"}, "values": {"seebeck_coefficient_microvolt_per_K": null}, "ground_state": {"method": "r²SCAN", "program": "dft", "energy_above_hull_meV_per_atom": 0, "magnetic_order": "none"}, "notes_on_the_results": {"notes": ["The interpolation misses further points by about 29 meV and puts a band edge 73 meV beyond every calculated level, which is more than our check allows. So the figures are only a guide, and aren't counted as this crystal's values.", "The bands are r²SCAN's, corrected by a fit to HSE06's own levels at 86 k-points. Near the edges the fit misses a point that is left out of it by about 22 meV, on average.", "The bands have an overlap of 4.53 eV, against an overlap of 3.99 eV in r²SCAN with spin–orbit coupling. A narrow gap or an overlap can change much with the method, and these results with it.", "Within 0.3 eV of their bottom, the conduction bands have minima at a point near k = (0.31, 0, 1) (4 valleys) and at a point near k = (0.65, 0.35, 0) (4 valleys, 0.29 eV higher). Here k is in the reciprocal axes of the conventional cell. Valleys with a barrier of under 15 meV between them count as one.", "BoltzTraP2 interpolated the bands from 837 k-points that symmetry leaves distinct, and misses further points in and around the overlap by about 29 meV.", "If the real crystal has a gap, even HSE06 may leave it too narrow or closed, since the structure was relaxed without one, which can move the bonds that set it.", "The undoped crystal's own electrons and holes change the coefficient by 10 μV/K or more up to 10²¹ per cm³ at 300 K, up to 10²¹ at 600 K and up to 10²¹ at 900 K, and the second set's often at heavier doping and lower temperature too. Those values hang on the overlap, and on giving electrons and holes the same relaxation time.", "The undoped values hang on the overlap, and the coefficient above all on the assumption that electrons and holes have the same relaxation time.", "The highest power factor is sought among the dopings of 10¹⁷ to 10²¹ per cm³ that give the coefficient the carriers' own sign, and leave the Fermi level within 0.5 eV of the overlap. At 300, 600 and 900 K it is still rising at one of those limits. At 300, 600 and 900 K its coefficient is under 100 μV/K in size, so the carriers' own conduction of heat would leave a poor thermoelectric.", "The remaining notes are on the crystal's structure and ground state.", "Learned potentials relaxed some other structures of this formula and put them higher, and DFT didn't calculate them, so one may still be lower."]}, "run_times": {"this_property": ["r²SCAN+SOC single point with band energies, 7 runs (4 atoms, 800 k-points): from 8 s (bands at 132 k-points) to 16 s (bands at 142 k-points) on 16 vCPUs (AMD EPYC), summing to 78 s.", "r²SCAN+SOC single point with band energies, 3 runs (4 atoms, 800 k-points): from 12 s (bands at 9 k-points) to 23 s (bands at 18 k-points) on 4 vCPUs (AMD EPYC), summing to 49 s.", "Gaussian-process model of a hybrid's correction to the bands, 5 runs: 1 s each on 4 vCPUs (Intel Xeon), summing to 5 s.", "HSE06+SOC single point with band energies, 4 runs (4 atoms, 5×5×5 k-mesh, light settings): from 22 s (bands at 3 k-points) to 28 s (bands at 20 k-points) on 16 vCPUs (AMD EPYC), summing to 1.7 min.", "BoltzTraP2, band interpolation and Boltzmann transport (4 atoms, 10 bands, 837 irreducible k-points): 41 s on 4 vCPUs (Intel Xeon).", "BoltzTraP2, band interpolation and search for valleys (4 atoms, 10 bands, 837 irreducible k-points): 33 s on 4 vCPUs (Intel Xeon).", "Together these used 57 vCPU-minutes."]}}